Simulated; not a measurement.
{"film": "amorphous In–Zn oxide (In:Zn = 2:1)", "defect": "one added F", "method": "Plane-wave PAW DFT in our DFT code, at the one k-point (¼, ¼, ¼) and at the film's own fixed lattice. r²SCAN found the structures, with the middle of a smooth cutoff at 330 eV in the searches and then at 540 eV. HSE06, DD-PBE0 and HISS are single points at those structures, at 510 eV. DD-PBE0 has 1/ε∞ = 0.246 of exact exchange, by the film's calculated ε∞, and HISS is a double range-separated hybrid. An even number of electrons was relaxed without spin, and then tested for a lower magnetic state in r²SCAN, but not in the hybrids. \"HSE06, relaxed\" is no single point, but has each structure converged again in HSE06. At each charge DFT relaxed starting structures about the site. Where a first round of those gave a form of the wanted sort, with an even number of electrons, a learned potential proposed more. The lowest form of that sort was taken, which needn't be the lowest in the cell. Where hops were searched, it then settled, step by step, into any lower minimum that it reaches with its charge kept, either over less than 0.2 eV or, if that minimum is no hop away, by a way no higher than its lowest hop. The film wasn't annealed about it. Only the ion F⁻ was searched, between the film's atoms or in the place of an O that it pushes out. The first starts lay within about 3.5 Å of the chosen O, and were followed wherever they relaxed to. A formation energy has the Fermi level at the same method's conduction edge, counts F from ½F₂ at rest, and has Kumagai and Oba's correction for a charge's images. A site that has no such form, as one that traps nothing, has no value. Two sites that lead to one form count once. Each quantity is over the sites that have it in all the methods shown, if there are at least four, and a method that lacks over a fifth of its sites isn't shown. Any groups are by the metals about the defect's anion, or for a level or a filling about the O that was taken out.", "film's_making": "The film is modelled by 8 cubic, periodic and stoichiometric cells of 168 atoms, with no surface and no hydrogen of their own. A learned potential cooled each from a melt, at 30 K/ps from 1,900 to 700 K, at no pressure. Most compositions were cooled more slowly, but those like this one then tend to crystallise. r²SCAN relaxed the cells to zero pressure, though a cube keeps a shear stress of about 1 GPa, and aged them: it put a vacancy (neutral, and +2) or a proton at each O, or a hydride beside each metal atom, relaxed, undid that and relaxed again, and kept any form that was over 0.04 eV lower with no O–O or metal–metal bond. A wider search can still find lower ones. A sputtered or ALD film isn't made so, and its structure may differ.", "known_errors": {"levels": "At 30 sites of ten such defects in three compositions, r²SCAN's search was repeated with up to twice the starts and other random shakes. Of their 55 forms, 51 kept their energy within 0.05 eV. The other four differed by 0.3 to 0.5 eV (20 to 35% of r²SCAN's mean gap), two each way, so a search can miss a lower form. In cells four times as large, relaxed again in r²SCAN at the lower cutoff and with no new search, 55 formation energies moved by 0.13 eV, and 39 levels by 0.12 (root mean squares; both about 9% of that gap). Those of charged added O, of two holes and of two trapped electrons moved by up to 0.5. At the same structures, 16 r²SCAN levels differed in VASP by 0.04 eV, and 47 formation energies by 0.08 (root mean squares; 3 and 6% of that gap)."}, "lab_check": {"levels": "No energy or level of this defect in an amorphous film was compared with a measurement, so those and their trends with composition are unchecked. In crystals, the enthalpies of making ZnF₂ and GaF₃ from their metals' oxides and F₂, with O₂ given off, were compared with measured ones, at 298 K and with r²SCAN's harmonic modes. HSE06's were 2.5% off (0.05 eV for each F; a root mean square), within our bar of 0.2 eV, r²SCAN's and DD-PBE0's 3%, and HISS's 6%. HSE06's gap of amorphous InGaZnO₄ is 21% under measured ones, and DD-PBE0's and HISS's are 8 to 9% over."}, "density_g/cm³": 6.48, "sites": "16 in 8 cells, each an O that was chosen at random, apart from its cell's others", "of_which_are_in_a_lower_form_of_their_cell,_to_which_the_defect_led,_and_needn't_be_typical": 2, "of_which_had_their_hops_searched,_and_so_could_settle_lower": 16, "mean_gap_eV": {"r²SCAN": 0.86, "HSE06": 1.9, "DD-PBE0": 2.55, "HISS": 2.79, "HSE06, relaxed": 1.99}, "the formation energy at charge −1, in eV": {"sites": 15, "mean": {"r²SCAN": -2.98, "HSE06": -2.89, "DD-PBE0": -3.18, "HISS": -3.57, "HSE06, relaxed": -2.91}, "standard_deviation": {"r²SCAN": 0.27, "HSE06": 0.27, "DD-PBE0": 0.27, "HISS": 0.31, "HSE06, relaxed": 0.26}, "least": {"r²SCAN": -3.47, "HSE06": -3.37, "DD-PBE0": -3.67, "HISS": -4.01, "HSE06, relaxed": -3.34}, "most": {"r²SCAN": -2.4, "HSE06": -2.37, "DD-PBE0": -2.66, "HISS": -3.06, "HSE06, relaxed": -2.4}, "HSE06's_mean_by_the_metals": {"In2": "-2.82 at 4 sites", "In2Zn": "-2.84 at 3 sites", "InZn2": "-2.93 at 5 sites"}}}